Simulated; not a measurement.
{"formula": "LiAc2RhO6", "space_group": "C2/m", "property": "relaxed structure and formation energy", "method": {"name": "r²SCAN", "program": "dft", "known_error": "On oxides and halides in our tests, it missed measured formation enthalpies by 0.07 eV per atom and volumes by 1% on average."}, "notes": ["A learned potential took the relaxation's first steps, and DFT finished it. No distortion of lower symmetry was looked for, except any that an order of spins or orbitals brings, so the crystal may be unstable against one.", "The values with spin–orbit coupling rest on a further run, with no atom moved and the spins started along c. All the others leave it out.", "The hull is built from a list of measured and predicted phases of these elements, in the same method. Most of those were relaxed by a learned potential and then loosely by DFT, which in a few left the potential's cell as it was.", "In our tests the cohesive energies of 22 transition metals missed by 0.4 eV per atom on average, and a compound carries its elements' errors in proportion.", "The states at the Fermi level are averaged over about 0.1 eV.", "A label such as O1 counts that element's sites, in the structure's order.", "The formation energy is relative to bcc Li, fcc Rh, fcc Ac and O₂ molecules.", "Actinium has no stable isotope, so this crystal is radioactive.", "Without a U, r²SCAN can turn an insulating oxide or halide with moments into a metal.", "The magnetic orders were compared without spin–orbit coupling, which is strong on Rh, and can change which is lowest.", "r²SCAN can give a metal moments that are too large, or that the real one lacks, and can choose the wrong order."], "caution": "Some of these results are doubtful; see the notes after them.", "structure": {"cell": {"a": 9.715, "b": 5.574, "c": 5.667, "beta": 125.56}, "sites": [["Li", "2a", 0, 0, 0], ["Rh", "2d", 0, 0.5, 0.5], ["Ac", "4i", 0.2504, 0, 0.7492], ["O", "4i", 0.2564, 0, 0.2051], ["O", "8j", 0.0266, 0.2553, 0.2839]], "relaxed_in": "r²SCAN", "before_relaxation": {"source": "a calculated one from the Alexandria database", "space_group": "P2_1/c", "cell": {"a": 5.705, "b": 5.696, "c": 9.849, "beta": 125.35}, "sites": [["Li", "2a", 0, 0, 0], ["Rh", "2d", 0.5, 0, 0.5], ["Ac", "4e", 0.2537, 0.0328, 0.7493], ["O", "4e", 0.1942, 0.0085, 0.2565], ["O", "4e", 0.259, 0.711, 0.0333], ["O", "4e", 0.3241, 0.2243, 0.0334]]}}, "values": {"formation_energy_eV_per_atom": -2.549, "energy_above_hull_meV_per_atom": 0, "cohesive_energy_eV_per_atom": 5.66, "band_gap_eV": 0.0, "states_at_fermi_level_per_eV_per_atom": 0.34, "unenhanced_sommerfeld_coefficient_mJ_per_K2_per_mol_of_atoms": 0.81, "density_g_per_cm3": 8.78, "volume_Å3_per_atom": 12.48, "magnetic_order": "ferromagnetic", "kind_of_order_is_decided_in_this_method": true, "net_moment_μB_per_formula_unit": 2.0, "formation_energy_with_spin_orbit_eV_per_atom": -2.546, "band_gap_with_spin_orbit_eV": 0.0, "states_at_fermi_level_with_spin_orbit_per_eV_per_atom": 0.33, "dimensions_of_bonding": 3, "is_polar": false, "nearest_neighbours_Å": {"Rh–O": 1.95, "Li–O": 2.05, "Ac–O": 2.55}, "neighbours": {"Li": "6 O at 2.05 Å [LiO₆ octahedron]", "Rh": "6 O at 1.95 Å [RhO₆ octahedron]", "Ac": "12 O at 2.55 to 3.12 Å [AcO₁₂ cuboctahedron]", "O1": "1 Rh at 1.95 Å, 1 Li at 2.05 Å and 4 Ac (1 at 2.55, 2 at 2.80 and 1 at 3.12 Å)", "O2": "1 Rh at 1.95 Å, 1 Li at 2.05 Å and 4 Ac at 2.65 to 2.96 Å"}, "shortest_distances_of_other_pairs_Å": {"Li–Ac": 3.41, "Rh–Ac": 3.42, "Ac–Ac": 3.94, "Li–Rh": 3.95}, "lowest_mixture_of_other_formulas": [{"formula": "LiAc3Rh2O9", "space_group": "P-3m1", "share_of_atoms": 0.6, "formation_energy_eV_per_atom": -2.484, "structure_is_from": "Alexandria"}, {"formula": "Ac2O2(O2)", "space_group": "C2/m", "share_of_atoms": 0.24, "formation_energy_eV_per_atom": -3.087, "structure_is_by_analogy": true}, {"formula": "Li3RhO4", "space_group": "C2/m", "share_of_atoms": 0.16, "formation_energy_eV_per_atom": -1.613, "structure_is_from": "OQMD"}], "energy_above_that_mixture_meV_per_atom": -60}, "notes_on_the_results": {"notes": ["The crystal's relaxation began in space group P2_1/c with 20 atoms in the primitive cell, and ended within 0.03 Å of the higher symmetry of space group C2/m.", "Through its 6 O, Li shares faces with 8 Ac, and corners with 6 Rh. Through its 6 O, Rh shares faces with 8 Ac, and corners with 6 Li. Through its 12 O, Ac shares faces with 4 Li, 4 Rh and 6 Ac, and corners with 12 Ac.", "Another structure of this formula, one from Alexandria in space group P2_1/c, is level with the crystal, and has nearly the same volume."]}, "run_times": {"relaxation_and_ground_state": ["The learned potential PET-MAD, first guess at the structure, which DFT may not use (20 atoms): 14 s on 4 vCPUs (AMD EPYC).", "r²SCAN single point, 2 runs (20 atoms): 44 s (72 k-points, light settings) and 82 s (36 k-points, spin-polarised) on 4 vCPUs (Intel Xeon).", "r²SCAN single point, 14 runs (spin-polarised): from 19 s (20 atoms, 72 k-points, light settings) to 3.0 min (80 atoms, 18 k-points, light settings) on 16 vCPUs (Intel Xeon), summing to 14 min.", "r²SCAN relaxation, 9 runs (spin-polarised): from 2.8 min (20 atoms, 150 k-points, 4 steps) to 4.2 h (80 atoms, 40 k-points, 24 steps) on 16 vCPUs, summing to 6.7 h.", "r²SCAN relaxation (80 atoms, 120 k-points, spin-polarised, 2 steps): 8.7 min on 32 vCPUs (Intel Xeon).", "r²SCAN single point with band energies, 2 runs (10 atoms, 9×9×9 k-mesh, spin-polarised): 50 s (bands at 5 k-points) and 52 s (bands at 476 k-points) on 16 vCPUs (Intel Xeon).", "r²SCAN single point with density of states (10 atoms, 162 k-points, 1,296-point k-mesh for the density of states, spin-polarised): 22 s on 16 vCPUs (Intel Xeon).", "r²SCAN+SOC single point with density of states (10 atoms, 162 k-points, 1,296-point k-mesh for the density of states): 1.9 min on 16 vCPUs (AMD EPYC).", "Together these used 117 vCPU-hours."]}}